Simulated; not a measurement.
{"formula": "Eu(ClO4)3", "space_group": "P6_3/m", "property": "magnetic ordering temperature, exchange couplings and magnons", "method": {"name": "r²SCAN+U (U = 5.4 eV on Eu) linear response, with a classical Monte Carlo", "program": "The DFT code and UppASD 6.0.2", "known_error": "Our tests had too few crystals with such spins to give its error."}, "notes": ["These values belong to the calculated collinear order, which may well not be the real one, and another order would have others.", "The spins are turned slightly, with all the electrons free to relax, and the energy is mapped on E = −Σ J e·e over pairs of unit vectors, so a positive J favours parallel spins.", "The response is on a k-mesh of 60 points, with 332 empty bands and a smearing of 0.05 eV.", "The Curie–Weiss temperature is much rougher than an ordering temperature, and can have the wrong sign where couplings compete.", "With the same couplings, quantum spins S would have mean-field and Curie–Weiss temperatures (S + 1)/S times as large as these classical ones.", "The model leaves out the spins' dipolar energy, which matters where they order at a few kelvin.", "With a U the couplings and magnons may still be too strong. Classical spins order too low, which can hide that in the temperature.", "The remaining notes are on the crystal's structure and ground state.", "r²SCAN puts Eu's filled 4f levels too high, which narrows the gap of a compound of divalent Eu or closes it, and its volume can be 5% too small. It also binds trivalent Eu too weakly, by about 0.6 eV for each Eu atom beyond its usual error, in our test against measurement.", "Beside the open 4f shell of trivalent Ce, Eu or Yb, the gap in r²SCAN usually opens at the 4f levels, and was 4 to 8 times too narrow in our tests on five oxides.", "r²SCAN can choose the wrong magnetic order, or give one to a crystal that really has none."], "caution": "Some of these results are doubtful; see the notes after them.", "values": {"curie_temperature_K": null}, "structure": {"cell": {"a": 9.317, "c": 5.79}, "sites": [["Eu", "2c", "1/3", "2/3", 0.25], ["Cl", "6h", 0.3876, 0.0945, 0.25], ["O", "6h", 0.0241, 0.4696, 0.25], ["O", "6h", 0.2134, 0.0176, 0.25], ["O", "12i", 0.2007, 0.7451, 0.5476]], "relaxed_in": "r²SCAN", "starting_structure": "a measured one from the Crystallography Open Database"}, "ground_state": {"method": "r²SCAN", "program": "dft", "energy_above_hull_meV_per_atom": 124, "magnetic_order": "ferromagnetic", "kind_of_order_is_decided_in_this_method": false}, "notes_on_the_results": {"notes": ["None of the figures below is given as a value, since its Eu has the moment of the trivalent ion, whose real orbital moment cancels its spin, so that the real crystal may lack the model's spins on Eu.", "In this calculation it is an insulator. Its spins are Eu 6.00 μB, with what they induce around them.", "The chief couplings in meV, each with the first atom's number of such neighbours: Eu–Eu −0.01 (2 at 5.79 Å), +0.02 (6 at 6.11 Å).", "All of one atom's couplings add up to: Eu +0.07 meV. The model fades them out between 7 and 14 Å, and each sum is of the faded ones, though the chief couplings are given whole. Pairs that the crystal's symmetry relates have different couplings in this order, which no Heisenberg model on a rigid lattice would give. One cause may be that the order strains the cell, so that the pairs' lengths differ from those listed by up to 0.02 Å. The couplings are therefore averaged, and then add up to: Eu +0.07 meV.", "Cooled in UppASD, the model ends in a spiral with a period of about 38 Å, under 0.01 meV per spin below this order. That gain is 0.9% of the cooled state's energy. In that state the Eu–Eu pairs at 5.79 Å that are parallel in this order have a mean cosine of +0.57, and the Eu–Eu pairs at 6.11 Å that are parallel in this order have a mean cosine of +0.89. That is for the averaged couplings. With those that were calculated, a small turn lowers this order's energy.", "In a classical Monte Carlo (UppASD) the cooled state orders at 0.15 K, against 0.28 K in mean field. That state isn't the collinear order that was calculated. The Curie–Weiss temperature is +0.28 K.", "In our tests this response put near neighbours' couplings up to about 4 meV too far in favour of the order that it started from. With couplings as weak as these, that can decide whether the order is stable, and raise its temperature and its magnons' energies and speeds.", "The remaining notes are on the crystal's structure and ground state.", "Learned potentials relaxed some other structures of this formula and put them higher, and DFT didn't calculate them, so one may still be lower.", "Its Eu has a moment of about 6 μB, which marks it as trivalent, or nearly so. The real trivalent ion has no moment in its ground state, since its orbital moment, which is left out here, cancels its spin. r²SCAN also puts its one empty majority-spin 4f level at or just above the Fermi level, which closes any real gap or makes it far too narrow.", "The magnetic order is undecided, since the lowest states are too close to rank with confidence.", "A distortion to a lower symmetry shifts atoms by up to 0.02 Å, which is averaged out in the structure that is given."]}, "run_times": {"this_property": ["r²SCAN+U single point (32 atoms, 45 k-points, spin-polarised, light settings): 19 s on 16 vCPUs (AMD EPYC).", "r²SCAN+U single point with exchange couplings (32 atoms, 60 k-points, spin-polarised): 7.8 min on 32 vCPUs (AMD EPYC).", "UppASD, classical Heisenberg Monte Carlo temperature scan with the model's ground state (2 spins and 46 couplings per cell, supercells of some thousands of spins): 24 s on 16 vCPUs (Intel Xeon).", "Together these used 4.3 vCPU-hours."]}}